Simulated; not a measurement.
{"formula": "C13H12Br2N4OZn", "space_group": "P-1", "property": "refractive index and optical absorption", "method": {"name": "r²SCAN+rVV10 by independent particles, moved to HSE06's gap, without excitons, local fields, phonons or spin–orbit coupling", "program": "dft", "known_error": "In our tests on three crystals of molecules or rare-gas atoms the refractive index was 6 to 9% too high, partly because their relaxed cells are denser than the measured ones."}, "notes": ["Local fields, which are strong in a molecule or a molecular ion, would lower the index most along its bonds, and can halve the birefringence, though they hardly changed a carbonate's.", "The onsets rest on HSE06's gap, which is too narrow in such crystals, and leave out excitons, which lower a real edge and so take back much of that error, or reverse it. In our two tests, that gap lay 0.3 and 0.4 eV above the measured edge of absorption.", "Coordinates of k are in the reciprocal axes of the conventional cell."], "caution": "The crystal's structure or ground state is in some doubt; see the notes after the results.", "values": {"refractive_index_at_long_wavelengths": 1.95, "electronic_permittivity": 3.79, "refractive_index_at_589_nm": 2.2, "refractive_index_at_589_nm_by_polarisation": {"at 33° from b": 1.65, "at 47° from a": 1.99, "at 27° from c": 2.8}, "birefringence_at_long_wavelengths": 0.636, "birefringence_at_589_nm": 1.15, "abbe_number": null, "onset_of_direct_absorption_at_1_per_μm_eV": 2.51, "onset_above_band_gap_eV": 0.06, "onset_of_direct_absorption_at_10_per_μm_eV": 2.51, "direct_absorption_at_589_nm_per_μm": 0, "efficiency_of_an_ideal_solar_cell_0.5_μm_thick_by_direct_absorption_percent": 11.3}, "structure": {"cell": {"a": 7.401, "b": 7.628, "c": 14.748, "alpha": 93.75, "beta": 103.06, "gamma": 115.43}, "sites": [["Zn", "2i", 0.2011, 0.2106, 0.2611], ["C", "2i", 0.1516, 0.3541, 0.6258], ["C", "2i", 0.2353, 0.5446, 0.9803], ["C", "2i", 0.2727, 0.6412, 0.9058], ["C", "2i", 0.2995, 0.1175, 0.4696], ["C", "2i", 0.2937, 0.6057, 0.4797], ["C", "2i", 0.3561, 0.4948, 0.1438], ["C", "2i", 0.3651, 0.5149, 0.64], ["C", "2i", 0.3699, 0.7197, 0.4147], ["C", "2i", 0.3927, 0.6063, 0.0653], ["C", "2i", 0.382, 0.1435, 0.0033], ["C", "2i", 0.4231, 0.139, 0.56], ["C", "2i", 0.4133, 0.2338, 0.9267], ["C", "2i", 0.4278, 0.6359, 0.569], ["O", "2i", 0.1785, 0.3539, 0.1361], ["N", "2i", 0.3711, 0.2253, 0.4068], ["N", "2i", 0.461, 0.7931, 0.916], ["N", "2i", 0.4718, 0.4448, 0.784], ["N", "2i", 0.4866, 0.4449, 0.2832], ["H", "2i", 0.0687, 0.4061, 0.6645], ["H", "2i", 0.0865, 0.4179, 0.9714], ["H", "2i", 0.0627, 0.3054, 0.5515], ["H", "2i", 0.1605, 0.2306, 0.6565], ["H", "2i", 0.1583, 0.6038, 0.8381], ["H", "2i", 0.1359, 0.0111, 0.4462], ["H", "2i", 0.1342, 0.491, 0.4597], ["H", "2i", 0.2361, 0.0225, 0.0045], ["H", "2i", 0.2701, 0.6983, 0.3444], ["H", "2i", 0.2881, 0.1838, 0.8618], ["H", "2i", 0.3577, 0.0483, 0.6091], ["H", "2i", 0.4912, 0.8634, 0.8601], ["Br", "2i", 0.1152, 0.8235, 0.7069], ["Br", "2i", 0.1892, 0.9096, 0.1878]], "relaxed_in": "r²SCAN+rVV10", "starting_structure": "a measured one from the Crystallography Open Database"}, "ground_state": {"method": "r²SCAN+rVV10", "program": "dft", "energy_above_hull_meV_per_atom": 232, "magnetic_order": "none"}, "notes_on_the_results": {"notes": ["Every transition is moved up by 0.66 eV, which makes the least direct gap 2.51 eV, as in HSE06. The band gap in HSE06 is 2.45 eV, and without phonons nothing is absorbed between the two.", "The transition across r²SCAN+rVV10's least direct gap, at a point near k = (0, 0.3, −0.17), is weak: its Kane energy 2|p|²/m is 0.80 eV, as a mean over polarisations. No transition at that point up to 3.0 eV higher has a mean Kane energy of 1 eV. But absorption is strong just above that gap, so the transition across the least direct gap doesn't describe the edge.", "Some polarisation reaches 1 per μm at 2.51 eV, and at 3.28 eV all of them do, a spread of 0.77 eV. The first polarisation lies at 30° from c and the last at 55° from a, 90° apart.", "Up to 10 eV, the mean ε₂, smoothed by 0.1 eV, has 7 peaks, of which the lowest in energy and the most prominent are 5.0 at 2.6 eV, 1.8 at 4.5 eV, 2.8 at 6.0 eV and 2.5 at 8.9 eV.", "The mean index rises by 1.1283 from 656 to 486 nm, for an Abbe number of 1.1, which doesn't count, since the crystal absorbs at or near those wavelengths.", "Sunlight (AM1.5G) offers 6.8 mA/cm² above the band gap of 2.45 eV, of which a film 500 nm thick on a mirror, with no reflection at its front, absorbs 5.7 by direct transitions. With only the radiative loss of a perfect absorber with that gap, a film's efficiency would be 11.3%.", "The remaining notes are on the crystal's structure and ground state.", "In our tests on crystals of molecules, so narrow a gap in r²SCAN+rVV10 was typically 25 to 40% narrower than HSE06's, which may itself be too narrow."]}, "run_times": {"this_property": ["HSE06 single point with band energies (66 atoms, 12 k-points, bands at 9 k-points): 55 s on 32 vCPUs (Intel Xeon).", "r²SCAN+rVV10 single point with independent-particle optics (66 atoms, 30 k-points, 284 bands, k·p interpolation between the k-points): 2.1 min on 16 vCPUs (Intel Xeon).", "r²SCAN+rVV10 single point with independent-particle optics (66 atoms, 30 k-points, 1 k-point for the optics, 87 empty bands): 57 s on 16 vCPUs (Intel Xeon).", "Together these used 78 vCPU-minutes."]}}